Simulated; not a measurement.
{"formula": "V3IrN", "space_group": "Cmcm", "property": "Bader charges", "method": {"name": "r²SCAN, with Bader's analysis of the density", "program": "our DFT code", "known_error": "In our tests on over 100 crystals, our DFT code's and VASP's mean charges of an element differed by 0.01 e in the median, and by about 0.3 e at most, in perchlorates, where our DFT code's match a calculation with all the electrons."}, "notes": ["Sites are numbered by element in the order of the structure's list, and are given only where an element's atoms differ by 0.05 e or more.", "A Bader charge is not an oxidation state: in a salt it's usually smaller, and in an alloy it also counts how the atoms share the space.", "Our own script averages the atoms' charges, and gives any maximum of the density on a bond between two like atoms of a non-metal or metalloid to those atoms.", "Electrons between the atoms, as in an electride, count as an atom's unless the density has a maximum there.", "The values leave out spin–orbit coupling."], "caution": "The crystal's structure or ground state is in some doubt; see the notes after the results.", "values": {"mean_charges_e": {"V": 1.18, "Ir": -1.79, "N": -1.76}, "charges_of_unlike_sites_e": {"V1": 1.0, "V2": 1.27}, "mean_basin_volumes_Å3": {"V": 9.5, "Ir": 21.4, "N": 9.4}}, "structure": {"cell": {"a": 2.815, "b": 10.488, "c": 8.04}, "sites": [["V", "4c", 0, 0.029, 0.25], ["V", "8f", 0, 0.3733, 0.0364], ["Ir", "4c", 0, 0.7473, 0.25], ["N", "4a", 0, 0, 0]], "relaxed_in": "r²SCAN", "starting_structure": "a calculated one from the Alexandria database"}, "ground_state": {"method": "r²SCAN", "program": "our DFT code", "energy_above_hull_meV_per_atom": 54, "magnetic_order": "antiferromagnetic"}, "notes_on_the_results": {"notes": ["The remaining notes are on the crystal's structure and ground state.", "DFT often gives a metal weak moments that the real one lacks, so this one's may not be real.", "In its magnetic order, a distortion shifts atoms by up to 0.01 Å, which is averaged out in the structure that is given."]}, "run_times": {"this_property": ["Our DFT code, r²SCAN single point with Bader charges (20 atoms, 400 k-points, spin-polarised): 5.2 min on 16 vCPUs (Intel Xeon)."]}}